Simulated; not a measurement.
{"formula": "SiC", "space_group": "P6_3mc", "property": "band gap", "method": {"name": "HSE06, without phonons or spin–orbit coupling, but for the values that name the coupling", "program": "our DFT code", "known_error": "In our tests on 150 semiconductors to which it gave 1 to 4 eV, HSE06 missed the measured gap by 0.3 eV on average, and was up to about 1 eV too narrow in ionic ones."}, "notes": ["The remaining notes are on the crystal's structure and ground state.", "A crystal with this formula and space group has been made, but this one began from another, predicted structure, and needn't have the same arrangement of atoms."], "caution": "The crystal's structure or ground state is in some doubt; see the notes after the results.", "structure": {"cell": {"a": 3.078, "c": 10.076}, "sites": [["Si", "2a", 0, 0, 0], ["Si", "2b", "1/3", "2/3", 0.25], ["C", "2a", 0, 0, 0.1874], ["C", "2b", "1/3", "2/3", 0.4381]], "relaxed_in": "r²SCAN", "starting_structure": "a calculated one from the Alexandria database"}, "values": {"band_gap_eV": 3.14, "gap_type": "indirect", "valence_top_at": "Γ", "conduction_bottom_at": "M", "least_direct_gap_eV": 4.37, "least_direct_gap_at": "M", "band_gap_with_spin_orbit_eV": 3.13}, "measured": ["Measured: band gap 3.1 eV (4H, 298 K).", "Measured: band gap 3.26 eV (4H polytype).", "Measured: band gap 3.25 eV (4H, 300 K).", "Measured on SiC (3C, F-43m): smallest direct gap 6.0 eV (298 K).", "Measured on SiC (cubic, F-43m): smallest direct gap 6.0 eV (300 K)."], "ground_state": {"method": "r²SCAN", "program": "our DFT code", "energy_above_hull_meV_per_atom": 0, "band_gap_eV": 2.6, "magnetic_order": "none"}, "notes_on_the_results": {"notes": ["The gap with spin–orbit coupling is HSE06's, less the 0.01 eV that the coupling takes from the gap in r²SCAN on this structure.", "The remaining notes are on the crystal's structure and ground state.", "Another structure of this formula is level with the crystal within the error of its estimate. The estimate rests on a stored DFT result in VASP's r²SCAN, shifted by a fit to the scale of our DFT code's r²SCAN. Only the shift depends on a structure that a learned potential relaxed."]}, "run_times": {"this_property": ["Our DFT code, HSE06 single point (8 atoms, 192 k-points): 10 s on 16 vCPUs (AMD EPYC).", "Our DFT code, r²SCAN+SOC single point with band energies (8 atoms, 192 k-points, with a search for the band edges): 16 s on 16 vCPUs (AMD EPYC).", "Together these used 6.9 vCPU-minutes.", "Of these, the runs added for a study of the band edges with spin–orbit coupling used 4.3 vCPU-minutes."]}}